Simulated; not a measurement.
{"material": "α-In₂Se₃ (fourfold side up) on α-In₂Se₃ (fourfold side down), antiparallel, at +2% biaxial strain", "series": ["α-In₂Se₃ (fourfold side up) on α-In₂Se₃ (fourfold side down), antiparallel: the biaxial strain changes"], "method": "Plane-wave PAW DFT in VASP, with static nuclei and a dipole correction, for a free-standing stack. It's relaxed in r²SCAN+rVV10 at 380 eV and 9×9 k-points, and again in each of rev-vdW-DF2, optB86b-vdW and LDA, on that method's own lattice. The lattice is the lone layer's, with the stated strain (positive is tensile). HSE06-D3(BJ) gives single points on the r²SCAN+rVV10 structures, at 350 eV and 6×6 k-points. Levels are generalised Kohn–Sham ones, on the mesh and the lines of symmetry, or for HSE06 on its mesh and at the main method's edges and valleys. Spin–orbit coupling is left out unless it's named, and starts with spin were tried in r²SCAN+rVV10. Each layer's type of structure is assumed, and it may never have been made in that form. The whole upper layer is shifted along the cell's long diagonal, and at each shift only its mean place in the plane is held. Each stacking keeps its symmetry, which in the hollows is threefold. Barriers and stresses are read from a Fourier series through those energies and slopes. Real bilayers switch by moving their walls, so the barrier gives no coercive field. The FFT grids are set by hand, so that compared runs share them, and VASP warns wherever one is under its accurate size.", "definitions": "In the eclipsed stacking the facing anions lie over each other, and the hollow ones are a third and two thirds of the cell's long diagonal from it. A stacking's letters are its planes' sites from the bottom, with capitals for the anions and a space between layers. Two layers are parallel if the sites run the same way from the first plane of each to its second. The binding energy is against the layers alone on the same lattice, per area of one interface, and a spacing is between the facing planes of atoms. The potential's step is the electrostatic potential in the vacuum above less that below, and so is positive where the dipole points up. An electron's vacuum level is that much higher below than above. The polarisation is the dipole per area, which is ε₀ times the step. The moved electrons are those that cross the middle of a gap as the layers are put together.", "known_errors": ["Against measurements, r²SCAN+rVV10's mean absolute error, as a share of their mean, is 16% for the steps of BN's and four dichalcogenides' parallel stacks of 2 to 6 layers (chiefly Wang et al., arXiv:2108.07659, and Cao et al., arXiv:2407.20303; 14 values, mostly too low; 18% in changes between like cases, with 13 of 16 the right way; mark met); 2.8% for a BN bilayer's steps up to 1.7 GPa (arXiv:2609.30491; 5 values, mostly too high; 13% in changes between like cases, with 10 of 10 the right way; mark met); 6% for the splittings at K between the layers of WSe₂ (2 values; 36% in changes between like cases, with 1 of 1 the right way; mark met); 7% for bilayers' shear modes (10 values, mostly too low; 29% in changes between like cases, with 4 of 4 the right way; mark met); 6% for their breathing modes (7 values, mostly too low; 48% in changes between like cases, with 5 of 5 the right way; mark met); 51% for a shear wall's width in WS₂ (Weston et al., arXiv:1911.12664, who don't define it; 1 value, too high; mark missed); 0.3% for hexagonal layers' lattice constants, against their bulk crystals' (11 values, mostly too high; 2.2% in changes between like cases, with 53 of 53 the right way; mark met); 1.6% for the distances between layers' middles, against their bulk crystals' (13 values, mostly too high; 3.4% in changes between like cases, with 67 of 67 the right way; mark met). The marks are our own, and were set beforehand.", "Barriers and binding energies weren't checked against measurements. In an early sample of these bilayers, the bridge's energy differs from the RPA's by 6% (40 cases, and 30% at worst) in r²SCAN+rVV10, and by 77% (40 cases, mostly above, and 124% at worst) in HSE06-D3(BJ). Neither the RPA nor HSE06-D3(BJ) has its own spacings, on which that energy depends steeply.", "The LDA has no long-range dispersion. Its binding energies in an early sample of bilayers differ from r²SCAN+rVV10's by 34% (144 cases, mostly below, and 50% at worst).", "In an early sample, Quantum ESPRESSO differs from VASP by 7% (47 cases, mostly below, and at worst −9.9 against +1.9 mV) in the step, and 11% (56 cases, mostly below, and 18% at worst) in the bridge's energy. Each such percentage is the sum of the differences' sizes over the sum of the values'. A later case can differ by more than the sample's worst.", "A Janus layer's own step differs between the codes through Quantum ESPRESSO's potentials, which were made for PBE. In one MoSSe layer its step is 11% under VASP's with PseudoDojo's and 5% over with SG15's, while harder potentials move VASP's by under 2%.", "Band edges and gaps weren't checked against measurements. These methods' gaps, HSE06's included, are usually under a free layer's quasiparticle gap.", "Sliding needn't be the easiest way out of a hollow, since a layer of this type can also change into its β form. "], "layers_from_the_bottom": [{"layer": "α-In₂Se₃ (fourfold side down)", "structure": "of α-In₂Se₃'s type", "r²SCAN+rVV10": {"own_lattice_constant_A": 4.028, "strain_percent": 2.0, "size_of_its_own_step_V": 1.325}}, {"layer": "α-In₂Se₃ (fourfold side up)", "structure": "of α-In₂Se₃'s type", "r²SCAN+rVV10": {"own_lattice_constant_A": 4.028, "strain_percent": 2.0, "size_of_its_own_step_V": 1.325}}], "symmetry": "The two hollow stackings are each other's mirror images, with the same energy and opposite dipoles. So only the first is listed, and the bridge and the eclipsed stacking have no vertical dipole.", "lattice_constant_A": {"r²SCAN+rVV10": 4.108, "rev-vdW-DF2": 4.138, "optB86b-vdW": 4.128, "LDA": 4.061}, "binding_energy_in_the_lower_hollow_meV_per_A2": {"r²SCAN+rVV10": 16.18, "LDA": 12.2}, "stackings": {"first hollow": {"sites": "AbBcA BaCcB", "spacing_A": {"r²SCAN+rVV10": 3.018, "rev-vdW-DF2": 2.874, "optB86b-vdW": 2.876, "LDA": 2.734}, "potential's_step_mV": {"r²SCAN+rVV10": 17.2, "rev-vdW-DF2": 32.9, "optB86b-vdW": 31.7, "LDA": 43.0, "HSE06-D3(BJ)": 10.6}, "upward_force_left_on_the_upper_layer_eV_per_A_per_cell": {"HSE06-D3(BJ)": -0.108}, "electrons_moved_up_1e12_per_cm2": {"r²SCAN+rVV10": [-0.8]}, "rise_of_the_mean_potential_at_the_atoms_between_the_layers_mV": {"r²SCAN+rVV10": 17.0, "rev-vdW-DF2": 33.7, "rev-vdW-DF2 with spin–orbit coupling": 34.4, "optB86b-vdW": 32.3, "LDA": 44.0, "HSE06": 9.9}, "shear_mode_of_rigid_layers_per_cm": {"r²SCAN+rVV10": 13.1, "optB86b-vdW": 13.6, "LDA": 14.7}, "breathing_mode_of_rigid_layers_per_cm": {"r²SCAN+rVV10": 21.7, "rev-vdW-DF2": 22.2, "optB86b-vdW": 22.2, "LDA": 24.2}, "gap_eV": {"r²SCAN+rVV10": 0.821, "LDA": 0.252, "HSE06": 1.183}, "valence_and_conduction_edges_against_the_vacuum_above_eV": {"r²SCAN+rVV10": [-5.323, -4.502], "LDA": [-5.094, -4.842], "HSE06": [-5.554, -4.371]}, "their_places": {"r²SCAN+rVV10": ["0.42 of the way from Γ to K, with 51% and 49% on the layers from the bottom", "Γ, with 49% and 51% on the layers from the bottom"], "rev-vdW-DF2 with spin–orbit coupling": ["0.42 of the way from Γ to K, with 51% and 49% on the layers from the bottom", "Γ, with 49% and 51% on the layers from the bottom"], "HSE06": ["0.42 of the way from Γ to K, with 50% and 50% on the layers from the bottom", "Γ, with 50% and 50% on the layers from the bottom"]}}, "bridge": {"sites": "midway between the hollows", "energy_over_the_first_hollow_meV_per_cell": {"r²SCAN+rVV10": 25.37, "LDA": 29.27, "HSE06-D3(BJ)": 38.3}, "spacing_A": {"r²SCAN+rVV10": 3.173, "LDA": 2.893}, "upward_force_left_on_the_upper_layer_eV_per_A_per_cell": {"HSE06-D3(BJ)": -0.102}}, "eclipsed": {"sites": "AbBcA AcBbA", "energy_over_the_first_hollow_meV_per_cell": {"r²SCAN+rVV10": 111.91, "LDA": 117.34, "HSE06-D3(BJ)": 177.3}, "spacing_A": {"r²SCAN+rVV10": 3.91, "rev-vdW-DF2": 3.819, "optB86b-vdW": 3.808, "LDA": 3.732}, "upward_force_left_on_the_upper_layer_eV_per_A_per_cell": {"HSE06-D3(BJ)": -0.08}}}, "sliding_between_the_hollows": {"change_in_the_step_from_the_first_to_the_second_mV": {"r²SCAN+rVV10": -34.4, "rev-vdW-DF2": -65.9, "optB86b-vdW": -63.4, "LDA": -86.1, "HSE06-D3(BJ)": -21.1}, "half_the_change_in_polarisation_pC_per_m": {"r²SCAN+rVV10": 0.152, "rev-vdW-DF2": 0.292, "optB86b-vdW": 0.281, "LDA": 0.381, "HSE06-D3(BJ)": 0.094}, "methods_agree_on_that_change's_sign": "yes", "barrier_from_the_lower_hollow_meV_per_cell": {"r²SCAN+rVV10": 25.37, "LDA": 29.27}, "barrier_from_the_lower_hollow_meV_per_A2": {"r²SCAN+rVV10": 1.736, "LDA": 2.049}, "largest_shear_stress_out_of_the_lower_hollow_MPa": {"r²SCAN+rVV10": 367.0, "LDA": 443.0}}, "lone_wall_between_opposite_domains": {"model": "These are worked out from each method's sliding curve and the layer's stiffness, by the continuum Frenkel–Kontorova model of two flat sheets that share the strain, and not from a cell with a wall in it. A shear wall runs along the slip, and a tensile one across it. The width is the slip over its steepest gradient.", "layer's_C11_and_C12_N_per_m": {"r²SCAN+rVV10": [66.6, 24.5], "rev-vdW-DF2": [57.4, 21.7], "optB86b-vdW": [58.5, 22.1], "LDA": [63.7, 23.2]}, "shear_wall's_energy_eV_per_nm": {"r²SCAN+rVV10": 0.73, "optB86b-vdW": 0.702, "LDA": 0.772}, "shear_wall's_width_nm": {"r²SCAN+rVV10": 3.26, "optB86b-vdW": 2.93, "LDA": 2.91}, "tensile_wall's_energy_eV_per_nm": {"r²SCAN+rVV10": 1.3, "optB86b-vdW": 1.258, "LDA": 1.37}, "tensile_wall's_width_nm": {"r²SCAN+rVV10": 5.8, "optB86b-vdW": 5.25, "LDA": 5.16}}, "r²SCAN+rVV10_along_the_long_diagonal": {"shift_from_the_eclipsed_stacking_A": [0.0, 1.186, 2.372, 2.965, 3.558], "energy_meV_per_cell": [111.91, 66.19, 0.0, 13.09, 25.37], "spacing_A": [3.91, 3.379, 3.018, 3.086, 3.173], "potential's_step_mV": [0.0, 17.9, 17.2, 18.5, 0.0]}, "r²SCAN+rVV10_structure_in_the_first_hollow": {"cell_A": [[3.5578, -2.0541, 0.0], [3.5578, 2.0541, 0.0], [0.0, 0.0, 31.0]], "fractional_positions": {"Se": "0.0000 0.0000 0.2368; 0.3333 0.3333 0.3565; 0.0000 0.0000 0.4513; 0.3333 0.3333 0.5487; 0.6667 0.6667 0.6434; 0.3333 0.3333 0.7632", "In": "0.3333 0.3333 0.2755; 0.6667 0.6667 0.4101; 0.0000 0.0000 0.5899; 0.6667 0.6667 0.7245"}}, "run_times": ["r²SCAN+rVV10 relaxation in VASP, 4 runs (5 atoms): 115 to 255 s each on 8 vCPUs (AMD EPYC, Intel Xeon).", "r²SCAN+rVV10 relaxation in VASP, 9 runs (5 to 10 atoms): 275 to 1,913 s each on 16 vCPUs (AMD EPYC, Intel Xeon).", "r²SCAN+rVV10 single point and bands in VASP (10 atoms): 441 s on 16 vCPUs (AMD EPYC).", "r²SCAN+rVV10 single points in VASP (10 atoms): 732 s on 16 vCPUs (AMD EPYC).", "rev-vdW-DF2 relaxation in VASP, 7 runs (5 to 10 atoms): 66 to 396 s each on 8 vCPUs (AMD EPYC, Intel Xeon).", "rev-vdW-DF2 relaxation in VASP, 3 runs (10 atoms): 420 to 869 s each on 16 vCPUs (AMD EPYC).", "rev-vdW-DF2 single point and bands in VASP (10 atoms): 120 s on 16 vCPUs (AMD EPYC).", "rev-vdW-DF2 single point and bands with spin–orbit coupling in VASP (10 atoms): 582 s on 32 vCPUs (AMD EPYC).", "rev-vdW-DF2 single points in VASP (10 atoms): 494 s on 8 vCPUs (AMD EPYC).", "optB86b-vdW relaxation in VASP, 7 runs (5 to 10 atoms): 110 to 474 s each on 8 vCPUs (AMD EPYC).", "optB86b-vdW relaxation in VASP, 3 runs (10 atoms): 393 to 740 s each on 16 vCPUs (AMD EPYC).", "optB86b-vdW single point and bands in VASP (10 atoms): 178 s on 16 vCPUs (AMD EPYC).", "optB86b-vdW single points in VASP (10 atoms): 509 s on 8 vCPUs (AMD EPYC).", "LDA relaxation in VASP, 7 runs (5 to 10 atoms): 55 to 297 s each on 8 vCPUs (AMD EPYC, Intel Xeon).", "LDA relaxation in VASP, 3 runs (10 atoms): 413 to 775 s each on 16 vCPUs (AMD EPYC).", "LDA single point and bands in VASP (10 atoms): 167 s on 16 vCPUs (AMD EPYC).", "LDA single points in VASP (10 atoms): 349 s on 8 vCPUs (AMD EPYC).", "HSE06-D3(BJ) single point in VASP, 3 runs (10 atoms): 636 to 1,812 s each on 32 vCPUs (AMD EPYC).", "r²SCAN+rVV10 single points with spin in VASP (10 atoms): 805 s on 16 vCPUs (AMD EPYC).", "r²SCAN+rVV10 single points of the layers, together and alone, in VASP (10 atoms): 317 s on 16 vCPUs (AMD EPYC)."]}